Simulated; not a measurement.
{"formula": "LaRhBi", "space_group": "Pnma", "property": "electric field gradients and quadrupole couplings", "method": {"name": "r²SCAN", "program": "dft", "known_error": "In our tests on 74 crystals, 83 quadrupole couplings of various elements lay typically 10% from the measured ones, and within 25% four times in five, though small ones can be far off."}, "notes": ["The gradients are for atoms at rest. Vzz is the tensor's principal value of largest size. A coupling is the size of eQVzz/h, for the isotope's tabulated quadrupole moment Q (Stone, IAEA, INDC(NDS)-0833, 2021, and for Bi arXiv:2503.19488). The gradients are calculated with harder PAW data than usual, which can change the gradients at elements other than Bi by about a tenth.", "Spin–orbit coupling is left out, which can move the gradients at and beside Bi. In our tests it moved some heavy elements' by next to nothing, and Bi's in Bi₂Se₃ by over half."], "caution": "Some of these results are doubtful; see the notes after them.", "values": {"sites": {"La": {"Vzz_1e21_V_per_m2": 2.29, "asymmetry": 0.52, "isotope": "139La", "quadrupole_coupling_size_MHz": 11.4, "highest_NQR_line_MHz": 2.37}, "Rh": {"Vzz_1e21_V_per_m2": 5.05, "asymmetry": 0.58}, "Bi": {"Vzz_1e21_V_per_m2": 16.2, "asymmetry": 0.03, "Vzz_axis": "at 81° to its shortest bond (to Rh)", "isotope": "209Bi", "quadrupole_coupling_size_MHz": 165, "highest_NQR_line_MHz": 27.6}}}, "structure": {"cell": {"a": 7.64, "b": 4.839, "c": 8.024}, "sites": [["La", "4c", 0.0198, 0.25, 0.1969], ["Rh", "4c", 0.2934, 0.25, 0.9226], ["Bi", "4c", 0.1811, 0.25, 0.5912]], "relaxed_in": "r²SCAN", "starting_structure": "a calculated one from the Alexandria database"}, "ground_state": {"method": "r²SCAN", "program": "dft", "energy_above_hull_meV_per_atom": 36, "magnetic_order": "none"}, "notes_on_the_results": {"notes": ["Among the atoms of Bi, Vzz lies along 2 different directions.", "By Löwdin's projections, Bi's p orbital along the axis of Vzz holds 1.14 electrons, and the two across it 1.18 each on average. These counts move charge from anions to cations, so they compare only between sites with like neighbours, and to about 0.03 electron. In our tests an imbalance of under 0.2 electron followed the gradient poorly.", "At La and Rh, a coarser mesh of k-points may change the gradient by up to a quarter, or by 0.04 × 10²¹ V/m² where it is small.", "The remaining notes are on the crystal's structure and ground state.", "Another structure of this formula, one built by analogy with a form of TbRhBi, in space group P-62m, lies 7 meV per atom below the crystal."]}, "run_times": {"this_property": ["r²SCAN single point with electric field gradients, 2 runs (12 atoms, 800 eV cutoff): 44 s (320 k-points) and 2.7 min (616 k-points) on 16 vCPUs.", "r²SCAN single point (12 atoms, 320 k-points): 26 s on 16 vCPUs (Intel Xeon).", "Together these used 62 vCPU-minutes."]}}